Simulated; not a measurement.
{"material": "amorphous B₅₂Mg₂₀Ca₁₄Zr₁₄ oxide", "family": "silicate glasses and oxynitrides", "design": {"base": "B", "second": "Ca", "second_percent": 14, "third": "Mg", "third_percent": 20, "fourth": "Zr", "fourth_percent": 14, "nitrogen": 0}, "nominal_atomic_percent": {"B": 21.67, "Ca": 5.83, "Mg": 8.33, "O": 58.33, "Zr": 5.83}, "method": "One cell of this glass, which learned potentials quenched from the melt and DFT then relaxed. One cell's values scatter about the glass's. Springs kept the hot anions from pairing. So fast a quench leaves more disorder than a real glass has, and the composition may really crystallise or unmix. VASP then calculated the cells in r²SCAN+rVV10 at one k-point, without spin. A cell counts as relaxed if no force is over 0.15 eV/Å. A learned potential proposes how the ions follow a strain or a field, and directions in which it slides are pinned. That can leave one cell's modulus a fifth too high. The moduli are Voigt's averages, an upper bound. Neighbours are counted within 1.32 times the cation's usual distance to its three nearest anions, and their means are over the cations. The mean bond length averages each kind of bond's median. The formation energy is from the elements' crystals and molecules, whose runs had their own cutoff and k-meshes, with no correction. The electrons' responses are plain r²SCAN's. The spectrum is of independent electrons on a finer mesh, with the empty bands raised by HSE06's shift. Tauc's line is fitted where α is 30,000 to 200,000 per cm, and no gap is given where it ends well below the cells' lowest transitions. The index is at 633 nm, from ε∞ in a finite field, with that spectrum's dispersion.", "check_against_measurements": {"summary": "Against measurements on dense films and bulk glasses of oxides and oxynitrides, this method's mean error, and its root-mean-square error in a change, were: density 1% low and 5% (45 cases); Young's modulus 18% low and 21% (29 cases); index 1% high and 3% (34 cases); dielectric constant κ 3% low and 37% (76 cases); Tauc gap 13% low and 23% (31 cases, and 1 with no value). Over amorphous materials of all sorts, they were 1% high and 2% for 50 bond lengths, and 1% high and 13% for 53 coordination numbers. No formation energy or thermal conductivity was compared.", "properties": {"density": {"bar": "met", "least_change_taken_as_resolved": "12%"}, "Young's modulus": {"bar": "missed, with an error in a change of 21% (23% among films), against a bar of 11% and 64% for predicting no change", "least_change_taken_as_resolved": "26%"}, "refractive index": {"bar": "missed, with an error in a change of 4.1% among films, against a bar of 3.5% and 19% for predicting no change", "least_change_taken_as_resolved": "7%"}, "dielectric constant κ": {"bar": "missed, with an error in a change of 37% (45% among films), against a bar of 15% and 90% for predicting no change", "least_change_taken_as_resolved": "57%"}, "Tauc gap": {"bar": "missed, with an error in a change of 23%, against a bar of 9% and 39% for predicting no change", "least_change_taken_as_resolved": "26%"}, "mean bond length": {"bar": "missed, with an error in a change of 2.7% among films, against a bar of 2% and 22% for predicting no change", "least_change_taken_as_resolved": "4%"}, "mean coordination number": {"bar": "missed, with an error in a change of 13% (15% among films), against a bar of 10% and 69% for predicting no change", "least_change_taken_as_resolved": "17%"}}}, "atoms_in_the_cell": {"B": 22, "Ca": 6, "Mg": 9, "O": 60, "Zr": 6}, "density_g_per_cm3": 3.22, "youngs_modulus_gpa": 83.694, "mean_coordination": 4.628, "mean_bond_length_angstrom": 1.917, "formation_energy_ev_per_atom": -2.963, "bulk_modulus_gpa": 83.755, "shear_modulus_gpa": 31.383, "failures": [], "structure_from_the_learned_potential": {"cubic_cell_side_angstrom": 10.477, "positions_angstrom": {"B": [[9.98, 1.242, 7.247], [6.784, 9.467, 5.59], [4.828, 7.312, 1.351], [7.87, 5.015, 7.272], [5.03, 3.05, 4.944], [7.875, 7.506, 6.845], [8.838, 6.459, 2.164], [4.181, 2.965, 2.637], [8.859, 1.72, 3.791], [7.62, 0.71, 7.317], [4.408, 4.317, 8.14], [0.182, 5.565, 3.405], [5.058, 5.675, 4.641], [1.594, 8.481, 9.047], [3.109, 0.246, 6.505], [1.311, 8.244, 4.516], [7.745, 0.288, 0.41], [10.118, 0.549, 0.052], [3.066, 0.05, 1.922], [1.682, 3.58, 3.387], [6.29, 2.866, 7.041], [3.558, 8.627, 7.771]], "Ca": [[4.03, 9.09, 4.29], [7.026, 5.913, 10.012], [10.427, 8.967, 2.259], [7.88, 4.37, 4.542], [1.674, 3.11, 6.928], [8.535, 3.274, 1.472]], "Mg": [[6.095, 1.03, 3.206], [3.391, 6.311, 9.9], [2.824, 6.266, 6.495], [2.933, 6.282, 3.071], [0.245, 9.235, 6.472], [10.172, 6.379, 6.179], [2.854, 0.67, 9.437], [6.845, 7.777, 3.622], [8.654, 2.979, 9.037]], "O": [[8.488, 7.706, 2.572], [1.815, 2.91, 4.622], [3.946, 6.308, 1.45], [10.025, 9.686, 0.191], [0.651, 2.995, 2.532], [10.095, 3.816, 10.315], [8.489, 4.896, 8.449], [3.392, 4.593, 7.339], [0.362, 0.717, 6.341], [0.408, 9.28, 4.497], [9.547, 2.357, 4.77], [1.9, 4.944, 10.346], [5.775, 2.327, 5.807], [4.608, 2.353, 3.835], [2.032, 7.984, 3.398], [8.005, 5.468, 1.78], [2.783, 9.212, 8.789], [2.68, 0.268, 5.21], [7.32, 7.626, 8.148], [4.369, 0.144, 2.445], [9.275, 7.003, 10.007], [0.754, 5.44, 7.517], [3.118, 9.969, 0.668], [7.651, 2.277, 3.381], [0.763, 1.253, 10.306], [7.142, 8.149, 5.713], [0.507, 8.966, 8.399], [3.879, 9.485, 6.731], [4.74, 4.902, 9.351], [5.207, 3.15, 7.969], [6.298, 9.797, 4.36], [6.831, 10.359, 6.623], [5.103, 2.951, 1.674], [1.488, 5.071, 3.493], [7.042, 4.082, 6.7], [9.843, 5.508, 4.461], [2.867, 1.135, 7.471], [3.115, 2.507, 10.149], [6.878, 0.436, 1.447], [10.082, 2.437, 7.795], [10.265, 6.157, 2.219], [7.426, 9.747, 10.035], [5.296, 8.126, 2.352], [2.935, 3.501, 2.477], [9.238, 8.048, 6.904], [7.244, 1.952, 7.715], [9.509, 0.67, 3.159], [4.759, 4.364, 5.021], [7.094, 3.402, 10.249], [8.82, 1.2, 0.161], [6.253, 5.958, 4.127], [3.761, 7.318, 7.828], [3.995, 6.551, 4.77], [1.922, 0.385, 2.562], [8.924, 0.314, 7.658], [5.061, 0.76, 9.786], [8.101, 6.069, 6.407], [1.624, 7.343, 9.749], [1.38, 7.535, 5.714], [5.201, 7.707, 0.056]], "Zr": [[0.852, 1.106, 4.249], [5.267, 9.765, 0.605], [1.467, 3.14, 0.602], [5.214, 2.759, 10.126], [8.938, 8.638, 9.002], [0.218, 5.615, 9.427]]}}, "structure_relaxed_by_dft": {"cubic_cell_side_angstrom": 10.437, "positions_angstrom": {"B": [[9.981, 1.235, 7.238], [6.756, 9.435, 5.575], [4.809, 7.276, 1.346], [7.851, 4.954, 7.245], [5.034, 3.005, 4.968], [7.817, 7.45, 6.808], [8.796, 6.476, 2.1], [4.137, 2.963, 2.673], [8.793, 1.7, 3.805], [7.615, 0.673, 7.324], [4.418, 4.288, 8.118], [0.141, 5.566, 3.373], [5.051, 5.686, 4.598], [1.594, 8.438, 9.021], [3.143, 0.244, 6.457], [1.285, 8.228, 4.484], [7.716, 0.309, 0.389], [10.087, 0.566, 0.015], [3.046, 0.066, 1.904], [1.633, 3.582, 3.403], [6.28, 2.798, 7.054], [3.56, 8.579, 7.721]], "Ca": [[4.022, 9.046, 4.266], [6.992, 5.869, 9.985], [10.413, 8.959, 2.212], [7.712, 4.438, 4.49], [1.7, 3.062, 6.939], [8.539, 3.255, 1.503]], "Mg": [[6.051, 1.057, 3.179], [3.395, 6.288, 9.851], [2.74, 6.204, 6.49], [2.887, 6.264, 3.052], [0.217, 9.195, 6.446], [10.112, 6.325, 6.134], [2.87, 0.669, 9.383], [6.846, 7.849, 3.558], [8.625, 2.953, 9.04]], "O": [[8.438, 7.742, 2.452], [1.783, 2.915, 4.64], [3.924, 6.274, 1.453], [9.987, 9.664, 0.154], [0.59, 3.003, 2.552], [10.061, 3.805, 10.295], [8.494, 4.865, 8.416], [3.416, 4.546, 7.289], [0.435, 0.715, 6.357], [0.371, 9.266, 4.466], [9.486, 2.257, 4.832], [1.918, 4.902, 10.268], [5.723, 2.242, 5.846], [4.532, 2.336, 3.874], [2.023, 7.987, 3.367], [7.977, 5.454, 1.77], [2.775, 9.181, 8.728], [2.684, 0.249, 5.168], [7.263, 7.573, 8.117], [4.353, 0.163, 2.425], [9.242, 6.966, 9.981], [0.796, 5.436, 7.464], [3.102, 9.917, 0.658], [7.596, 2.297, 3.407], [0.78, 1.262, 10.239], [7.102, 8.11, 5.677], [0.501, 8.891, 8.358], [3.908, 9.43, 6.681], [4.737, 4.888, 9.328], [5.219, 3.12, 7.987], [6.291, 9.794, 4.337], [6.818, 10.295, 6.629], [5.079, 2.952, 1.725], [1.443, 5.069, 3.499], [7.047, 3.996, 6.689], [9.723, 5.493, 4.402], [2.93, 1.137, 7.427], [3.117, 2.493, 10.126], [6.848, 0.473, 1.426], [10.054, 2.428, 7.795], [10.231, 6.193, 2.19], [7.393, 9.713, 9.985], [5.257, 8.131, 2.328], [2.892, 3.501, 2.492], [9.192, 7.982, 6.87], [7.234, 1.9, 7.757], [9.446, 0.689, 3.101], [4.966, 4.348, 4.995], [7.081, 3.406, 10.25], [8.786, 1.223, 0.11], [6.199, 6.076, 4.044], [3.728, 7.262, 7.787], [3.915, 6.456, 4.758], [1.899, 0.425, 2.528], [8.931, 0.276, 7.618], [5.04, 0.751, 9.733], [8.032, 6.015, 6.367], [1.635, 7.316, 9.75], [1.346, 7.508, 5.673], [5.203, 7.654, 0.045]], "Zr": [[0.827, 1.106, 4.247], [5.252, 9.711, 0.588], [1.471, 3.126, 0.618], [5.208, 2.74, 10.13], [8.893, 8.588, 8.96], [0.223, 5.586, 9.38]]}}, "run_times": ["melt and quench on the learned potential PET-MAD-S 1.6 (with VASP's single points, to correct its pressure), 6 runs (101 to 103 atoms): 3,560 to 3,799 s each on 4 vCPUs (Intel Xeon).", "r²SCAN+rVV10 relaxation in VASP, 6 runs (101 to 103 atoms): 378 to 1,319 s each on 16 vCPUs (AMD EPYC, Intel Xeon).", "r²SCAN response to a field in VASP, 4 runs (101 to 103 atoms): 827 to 1,421 s each on 16 vCPUs (AMD EPYC, Intel Xeon).", "r²SCAN+rVV10 force constants in VASP, 4 runs (101 to 103 atoms): 491 to 785 s each on 16 vCPUs (AMD EPYC, Intel Xeon).", "r²SCAN+rVV10 elastic constants in VASP, 6 runs (101 to 103 atoms): 594 to 1,136 s each on 16 vCPUs (AMD EPYC, Intel Xeon).", "HSE06 levels in VASP, 4 runs (101 to 103 atoms): 121 to 216 s each on 16 vCPUs (AMD EPYC, Intel Xeon).", "r²SCAN optical spectrum in VASP, 4 runs (101 to 103 atoms): 336 to 718 s each on 16 vCPUs (AMD EPYC, Intel Xeon)."]}